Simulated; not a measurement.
{"formula": "Rb3AuO", "space_group": "P6_3/mmc", "property": "refractive index and optical absorption", "method": {"name": "r²SCAN+rVV10 by independent particles, moved to HSE06's gap, without excitons, local fields, phonons or spin–orbit coupling", "program": "dft", "known_error": "In our tests on 54 crystals with direct gaps over 1.2 eV, it missed the refractive index measured below the gap by 3% on average, while Abbe numbers were about a quarter too high, and absorption near the edge was often only half the measured."}, "notes": ["If p, d or f levels of Au form a band edge, spin–orbit coupling mixes them, which can brighten a weak or forbidden transition, though not one that parity forbids, and can shrink the spread between polarisations.", "The onsets share the error of HSE06's gap. In our tests on 150 semiconductors to which it gave 1 to 4 eV, HSE06 missed the measured gap by 0.3 eV on average, and was up to about 1 eV too narrow in ionic ones.", "The remaining notes are on the crystal's structure and ground state.", "In our tests on compounds of Rh, Ir, Pd, Pt or Au with oxygen or a halogen, the gap in r²SCAN+rVV10 was typically 30 to 50% narrower than HSE06's, which may itself be too wide."], "caution": "Some of these results are doubtful; see the notes after them.", "structure": {"cell": {"a": 7.314, "c": 6.806}, "sites": [["Rb", "6h", 0.8399, 0.6798, 0.25], ["Au", "2c", "1/3", "2/3", 0.25], ["O", "2a", 0, 0, 0]], "relaxed_in": "r²SCAN+rVV10", "starting_structure": "a calculated one from the Alexandria database"}, "values": {"refractive_index_at_long_wavelengths": 2.09, "electronic_permittivity": 4.38, "refractive_index_at_589_nm": 2.55, "refractive_index_at_589_nm_by_polarisation": {"across c": 2.45, "along c": 2.74}, "birefringence_at_long_wavelengths": 0.078, "birefringence_at_589_nm": 0.298, "abbe_number": null, "onset_of_direct_absorption_at_1_per_μm_eV": 2.08, "onset_above_band_gap_eV": 0.13, "onset_of_direct_absorption_at_10_per_μm_eV": 2.42, "direct_absorption_at_589_nm_per_μm": 1.9, "efficiency_of_an_ideal_solar_cell_0.5_μm_thick_by_direct_absorption_percent": 19.2}, "ground_state": {"method": "r²SCAN+rVV10", "program": "dft", "energy_above_hull_meV_per_atom": 19, "magnetic_order": "none"}, "notes_on_the_results": {"notes": ["Every transition is moved up by 0.79 eV, which makes the least direct gap 2.03 eV, as in HSE06. The band gap in HSE06 is 1.94 eV, and without phonons nothing is absorbed between the two.", "The transition across r²SCAN+rVV10's least direct gap, at K, is weak: its Kane energy 2|p|²/m is 0.07 eV, as a mean over polarisations (0.00 across c and 0.22 along c). The first transition at that point whose mean Kane energy is 1 eV or more lies 1.31 eV higher.", "Some polarisation reaches 1 per μm at 2.05 eV, and at 2.27 eV all of them do, a spread of 0.23 eV. By axis, it is first reached at 2.27 eV across c and 2.05 eV along c.", "Up to 9 eV, the mean ε₂, smoothed by 0.1 eV, has peaks of 5.2 at 2.6 eV, 4.8 at 4.7 eV and 4.7 at 5.8 eV.", "Light of 589 nm lies above the direct gap, so the index there is the real part of a complex one, which we haven't tested and which can change fast with the wavelength. The mean index rises by 0.5694 from 656 to 486 nm, for an Abbe number of 2.7, which doesn't count, since the crystal absorbs at or near those wavelengths.", "Sunlight (AM1.5G) offers 15.9 mA/cm² above the band gap of 1.94 eV, of which a film 500 nm thick on a mirror, with no reflection at its front, absorbs 12.7 by direct transitions. With only the radiative loss of a perfect absorber with that gap, a film's efficiency would be 19.2%.", "Spin–orbit coupling, which is left out, narrows the least direct gap by 0.07 eV, and may move the onsets by as much.", "The remaining notes are on the crystal's structure and ground state.", "Another structure of this formula, one built by analogy with a form of Rb₃OCl, in space group Pnma, lies 11 meV per atom below the crystal."]}, "run_times": {"this_property": ["HSE06 single point with band energies (10 atoms, 4×4×4 k-mesh, bands at 4 k-points): 35 s on 16 vCPUs (Intel Xeon).", "r²SCAN+rVV10 single point with independent-particle optics (10 atoms, 4×4×4 k-mesh, 108 bands, k·p interpolation between the k-points): 63 s on 4 vCPUs (Intel Xeon).", "r²SCAN+rVV10 single point with independent-particle optics (10 atoms, 4×4×4 k-mesh, 1 k-point for the optics, 17 empty bands): 28 s on 4 vCPUs (Intel Xeon).", "Together these used 15 vCPU-minutes."]}}